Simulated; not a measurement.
{"formula": "Tl2BaThSe4", "space_group": "P2/m", "property": "orbital make-up of the electronic states", "method": {"name": "r²SCAN+rVV10, with Löwdin's projections of the states", "program": "our DFT code", "known_error": "In our tests on 61 crystals, our DFT code and VASP agreed within 0.05 eV on a centre and 1 point on a share nine times in ten, but another choice of orbitals often changes a share by 10 to 60% of itself, and typically moves a centre by 0.1 eV, or by 0.3 for an early metal's d and 0.7 for a metal's p."}, "notes": ["Our DFT code projects the states on free atoms' orbitals, made orthogonal by Löwdin's method, and our own script averages over energy, so counts and shares are approximate.", "A shell's centre is the mean energy of the middle 80% of its filled states, over all its element's atoms, and its marks are the means around their 10% and 90% points. Its count includes its share of the bonds, so a formally empty shell has one too.", "The shares of the highest filled and the lowest empty state are means over any states that are degenerate with them. Those within 0.3 eV can differ, since a flatter band nearby can outweigh that state.", "In reality the 5f states of Th are much changed by spin–orbit coupling and by correlation, which are left out, so their figures are only a rough guide.", "The rest of the states lies in shells that aren't named, such as most elements' outer s, or in no orbital, as between the atoms. Most metals' empty p shells aren't projected on, so their neighbours' counts and shares take in part of that weight.", "The empty d shell of Ba is projected on for the shares, and not for the counts.", "The d shells of Ba and Th are wide enough to take in part of the neighbours' states, so their weight in the filled states can be too high.", "The f shell of Th is empty in the free atom, so its count is mixed in from other states, and its weight in the filled states depends much on the projection.", "r²SCAN puts the empty f levels of Th too low, so their share of the lowest empty states can be too high.", "The remaining notes are on the crystal's structure and ground state.", "The gap in r²SCAN+rVV10 is typically 20 to 30% too narrow, by our tests.", "With spin–orbit coupling a gap in r²SCAN+rVV10 is usually too narrow, so it needn't be nearer the real one than the gap without."], "values": {"filled_shells": {"Tl 6s": {"electrons_per_atom": 1.9, "centre_eV": -4.75, "lower_mark_eV": -5.9, "upper_mark_eV": -1.0}, "Tl 6p": {"electrons_per_atom": 0.9, "centre_eV": null, "lower_mark_eV": null, "upper_mark_eV": -1.7}, "Ba 5p": {"electrons_per_atom": 6.0, "centre_eV": -12.7, "lower_mark_eV": -13.3, "upper_mark_eV": -11.5}, "Th 6d": {"electrons_per_atom": 2.3, "centre_eV": null, "lower_mark_eV": null, "upper_mark_eV": -1.4}, "Th 5f": {"electrons_per_atom": 0.6, "centre_eV": -1.66, "lower_mark_eV": -3.1, "upper_mark_eV": -0.8}, "Se 4p": {"electrons_per_atom": 4.7, "centre_eV": -2.15, "lower_mark_eV": -3.8, "upper_mark_eV": -1.1}}, "shares_within_0.3_eV_of_the_valence_band_top_percent": {"Se 4p": 62, "Tl 6s": 24, "Th 5f": 6, "Ba 5d": 2, "Th 6d": 1, "Tl 6p": 1, "the rest": 3}, "shares_within_0.3_eV_of_the_conduction_band_bottom_percent": {"Th 6d": 36, "Tl 6p": 20, "Th 5f": 19, "Ba 5d": 8, "Se 4p": 7, "the rest": 9}, "shares_of_the_highest_filled_state_percent": {"Se 4p": 64, "Tl 6s": 25, "Th 5f": 8, "the rest": 3}, "shares_of_the_lowest_empty_state_percent": {"Tl 6p": 42, "Th 5f": 23, "Th 6d": 19, "Ba 5d": 4, "Se 4p": 3, "the rest": 9}}, "structure": {"cell": {"a": 7.858, "b": 4.441, "c": 7.979, "beta": 108.6}, "sites": [["Tl", "1a", 0, 0, 0], ["Tl", "1e", 0.5, 0.5, 0], ["Ba", "1f", 0, 0.5, 0.5], ["Th", "1g", 0.5, 0, 0.5], ["Se", "2m", 0.2731, 0, 0.7202], ["Se", "2n", 0.2857, 0.5, 0.2853]], "relaxed_in": "r²SCAN+rVV10", "starting_structure": "a calculated one from the Alexandria database"}, "ground_state": {"method": "r²SCAN+rVV10", "program": "our DFT code", "energy_above_hull_meV_per_atom": 53, "magnetic_order": "none"}, "notes_on_the_results": {"notes": ["Part of Tl 6p lies far down, among the s bands, which pull its lower mark down to −12.4 eV, and can pull its centre too, which comes out at −3.91 eV, so neither is given as a value.", "Part of Th 6d lies far down, among the s bands, which pull its lower mark down to −11.9 eV, and can pull its centre too, which comes out at −3.57 eV, so neither is given as a value.", "Energies are from the valence-band top, and states are counted down to −12 eV, or −17 for Tl 6s, Tl 6p, Ba 5p, Th 6d and Se 4p. A shell may have gaps between its marks, so its centre is a mean and needn't be a level. Weight in a distant band can pull a mark far out, and the centre too.", "The highest energy at which Ba 5p holds most of the states is −12.68 eV, with no empty range between that and the next filled states.", "These states are calculated without spin–orbit coupling, which would split Ba 5p, Se 4p, Th 5f, Th 6d and Tl 6p."]}, "run_times": {"this_property": ["Our DFT code, r²SCAN+rVV10 single point with density of states, 2 runs (8 atoms, 96 k-points, 832-point k-mesh for the density of states): 29 to 76 s each on 16 vCPUs (Intel Xeon).", "Of these, the runs added for the analysis of the shells (methods run: r²SCAN+rVV10) used 7.7 vCPU-minutes.", "Of these, the runs added for the analysis of the band edges (methods run: r²SCAN+rVV10) used 20 vCPU-minutes.", "A calculation may also rest on runs that weren't added for it."]}}